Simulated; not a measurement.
{"molecule": "Co(NH2)2", "what": "The cross section and rate for the ionisation of diamidocobalt by electrons, with its polarisability, in the gas", "formula": "H4CoN2", "ligands": {"NH2": "amido"}, "about": "Each species is calculated as one molecule in vacuum, in its lowest form found. Molecules are chosen to fill series, and some have never been made.", "series": ["The ions of M(NH2)2, in the gas", "The ions of Co(NH2)X, in the gas", "The ions of CoX2, in the gas", "The ions of CoF₂₋ₙ(NH2)ₙ, in the gas", "The ions of CoCl₂₋ₙ(NH2)ₙ, in the gas", "The ions of Co(NH2)₂₋ₙ(iPr-amd)ₙ, in the gas"], "method": {"structure": "The lowest form found of the neutral, a quartet, from starts that the learned potential OrbMol-v2 proposed. It was relaxed in ωB97X-D3(BJ), in PySCF.", "cross_section": "The binary-encounter-Bethe (BEB) model of Kim and Rudd (Phys. Rev. A 50, 3954), a formula with no fitted constant, on the binding and kinetic energies of Hartree–Fock orbitals from PySCF 2.15.1. Those are in def2-TZVP. The level with the largest share (66%) of the orbital that ωB97X-D3(BJ)'s ion lacks is moved to ωB97M-V's vertical ionisation energy, as is any that lies above that, and the others keep Hartree–Fock's energies, which are often too deep. The rates depend strongly on those levels, so they're rougher than the peak. It's the total over all the ions that a collision gives, but leaves out excitation followed by autoionisation. Orbitals of like energies are listed together. Atoms beyond Ne have that basis uncontracted, and SBKJC core potentials, after Huo and Kim (Chem. Phys. Lett. 319, 576). Ionisation from those cores is left out.", "on_G₀W₀'s_levels": "The same sum, on ωB97X-D3(BJ)'s orbitals in that basis, with their binding energies from PySCF's G₀W₀ (density-fitted, by analytic continuation), and with no level moved. Each estimates a band of the photoelectron spectrum, without spin–orbit coupling, though beyond about 20 eV a real band often breaks up into satellites. Levels that DFT puts deeper than 40 eV only keep DFT's energies, and are marked so. A level's make-up is Löwdin's, in the free atoms' orbitals. Each spin has levels of its own, which only roughly stand for the ion's multiplets.", "dipole_and_polarisability": "ωB97M-V without its VV10 term, in PySCF, with all electrons in x2c-TZVPPall and diffuse functions. The polarisability is the electronic part alone, from the dipole in small static fields."}, "checks_against_measurements": ["On 1 measured peak cross section of a transition metal's compound, BEB on Hartree–Fock's levels is off by 0.30 Å² (2.0%), but that is too few to judge. BEB on G₀W₀'s levels is off by 9.7%.", "The rates, and the cross sections away from the peak, aren't checked.", "On 23 measured first photoelectron bands of transition metals' compounds (mostly closed shells), G₀W₀ is off by a mean of 0.25 eV (2.6%) and at most 0.7 eV, which passes the limit of 5% that was set beforehand. Their deeper levels aren't checked.", "On 16 measured polarisabilities (of hydrides, halides, three metallocenes and OsO4), ωB97M-V is off by a mean of 0.31 Å³ (3.6%), which passes the limit of 6% that was set beforehand, as do its trends. It had no case like this one, so this counts as unchecked."], "doubts": ["Some of these results are doubtful; see the notes after them."], "vertical_ionisation_energy_eV": {"ωB97M-V": 8.34, "PBE0-D3(BJ)": 8.1, "r²SCAN-D4": 7.81, "B2GP-PLYP-D3(BJ)": 8.46, "CCSD(T)": 8.27}, "Hartree–Fock_orbitals_[binding_eV,kinetic_eV,electrons]": [[9.3, 52.8, 1, "moved to the ionisation energy"], [9.7, 37.4, 1], [9.9, 40.9, 1], [10.2, 37.8, 1], [12.9, 43.2, 1], [12.9, 71.9, 1], [13.2, 44.6, 1], [13.7, 176.2, 1], [13.9, 137.8, 1], [15.4, 94.0, 1], [15.6, 114.3, 1], [16.3, 34.4, 2], [17.0, 70.6, 1], [17.6, 218.3, 1], [18.3, 163.2, 1], [18.8, 223.0, 1], [19.1, 171.9, 1], [19.5, 219.9, 1], [29.0, 50.3, 4], [76.8, 114.0, 3], [86.5, 116.3, 3], [120.8, 60.1, 1], [129.0, 61.0, 1], [421.5, 601.9, 4]], "BEB_cross_section_Å²": {"10 eV": 0.142, "12 eV": 0.645, "15 eV": 1.53, "20 eV": 3.18, "30 eV": 5.56, "50 eV": 7.73, "70 eV": 8.34, "100 eV": 8.36, "200 eV": 7.09, "500 eV": 4.49, "1000 eV": 2.83}, "its_peak": {"eV": 84, "Å²": 8.42}, "BEB_rate_coefficient_for_Maxwellian_electrons_m³_per_s": {"kT = 2 eV": {"value": 3.1e-16, "with_the_methods'_highest_and_lowest_ionisation_energies": [3e-16, 3.7e-16]}, "kT = 3 eV": {"value": 2.1e-15, "with_the_methods'_highest_and_lowest_ionisation_energies": [2.1e-15, 2.4e-15]}, "kT = 5 eV": {"value": 1.2e-14, "with_the_methods'_highest_and_lowest_ionisation_energies": [1.2e-14, 1.3e-14]}, "kT = 10 eV": {"value": 5.9e-14, "with_the_methods'_highest_and_lowest_ionisation_energies": [5.8e-14, 6e-14]}}, "on_G₀W₀'s_levels": {"G₀W₀_levels_[binding_eV,kinetic_eV,electrons,make-up]": [[8.4, 74.8, 1, "89% N 2p"], [8.7, 37.9, 1, "98% N 2p"], [9.4, 65.2, 1, "75% N 2p, 24% Co 3d"], [9.5, 39.5, 1, "98% N 2p"], [9.5, 202.4, 1, "92% Co 3d"], [9.9, 205.6, 1, "97% Co 3d"], [10.6, 120.0, 1, "42% Co 3d, 29% Co 4s"], [11.4, 202.9, 1, "87% Co 3d"], [11.9, 216.3, 1, "100% Co 3d"], [12.1, 46.0, 2, "84% N 2p"], [12.8, 221.0, 1, "100% Co 3d"], [13.0, 197.4, 1, "90% Co 3d"], [14.0, 54.9, 1, "66% N 2p"], [14.9, 110.0, 1, "45% Co 3d, 44% N 2p"], [15.6, 37.0, 2, "64% N 2p, 32% H 1s"], [15.7, 43.0, 1, "62% N 2p, 30% H 1s"], [15.8, 51.9, 1, "59% N 2p, 27% H 1s"], [25.4, 51.1, 4, "64% N 2s, 30% H 1s"], [67.4, 113.8, 3, "100% Co 3p", "DFT's"], [71.4, 115.3, 3, "100% Co 3p", "DFT's"], [105.6, 59.9, 1, "99% Co 3s", "DFT's"], [109.4, 60.5, 1, "99% Co 3s", "DFT's"], [390.7, 601.5, 4, "100% N 1s", "DFT's"]], "BEB_cross_section_Å²": {"10 eV": 0.27, "12 eV": 0.889, "15 eV": 2.06, "20 eV": 4.1, "30 eV": 6.85, "50 eV": 9.28, "70 eV": 9.95, "100 eV": 9.96, "200 eV": 8.48, "500 eV": 5.4, "1000 eV": 3.41}, "its_peak": {"eV": 84, "Å²": 10.0}, "BEB_rate_coefficient_for_Maxwellian_electrons_m³_per_s": {"kT = 2 eV": 4.4e-16, "kT = 3 eV": 2.9e-15, "kT = 5 eV": 1.6e-14, "kT = 10 eV": 7.3e-14}, "agreement": "Its first level, at 8.36 eV, is within 1% of ωB97M-V's vertical ionisation energy without its spin–orbit shift. Its peak is 19% above that on Hartree–Fock's levels, and its rate at kT = 3 eV is 35% above theirs."}, "in_ωB97M-V": {"dipole_moment_D": 0.0, "mean_polarisability_Å³": 7.57}, "atoms_in_ωB97X-D3(BJ)_Å": "Co 0.000 0.000 0.000; N -1.520 0.961 -0.306; H -1.665 1.605 -1.070; H -2.355 0.939 0.260; N 1.522 -0.957 0.305; H 2.357 -0.934 -0.261; H 1.669 -1.600 1.069", "notes_on_the_results": {"doubts": ["In ωB97M-V, Co(NH2)2⁺ at the neutral's structure is a mixture of spins (⟨S²⟩ is 2.72, against 2.00 for a pure triplet), and no energy is corrected for that."]}, "run_times": ["ωB97X-D3(BJ) relaxations of a neutral species, with its vibrations, and its single points in four functionals and with spin–orbit coupling, and its ions at that structure, its Hartree–Fock orbitals and its dipole in small fields, in PySCF (7 atoms): 1,105 s on 4 vCPUs (AMD EPYC).", "ωB97X-D3(BJ) single points of a neutral and its cation, with the neutral's Hartree–Fock orbitals and G0W0 levels, in PySCF (7 atoms): 68 s on 4 vCPUs (Intel Xeon)."]}